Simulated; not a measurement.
{"formula": "SrLuCuS3", "space_group": "Cmcm", "property": "point defect", "of": {"defect": "S vacancy", "site": ["S", "8f", 0, 0.3653, 0.5648]}, "method": {"name": "DD-RSH-CAM supercell at one k-point, with the atoms held where r²SCAN left them after a search in PBEsol, and corrected for its size", "program": "VASP 6.6.1, with our DFT code for the band gap and the permittivities, and pydefect 0.10.1 for the correction", "known_error": "Seven anion vacancies' levels were 0.2 eV from measured ones on average."}, "notes": ["The remaining notes are on the crystal's structure and ground state.", "r²SCAN puts Cu's and Ag's filled d levels too high, so such a compound's gap is typically 0.6 to 1.1 eV too narrow, and can close."], "caution": "Some of these results are doubtful; see the notes after them.", "values": {"host_band_gap_eV": 2.79, "stable_charges": [2, 1, 0], "further_charges_may_be_stable": true, "transition_levels": [{"charges": "+2/+1", "above_valence_band_eV": 1.47, "below_conduction_band_eV": 1.32}, {"charges": "+1/0", "above_valence_band_eV": 1.88, "below_conduction_band_eV": 0.91}]}, "structure": {"cell": {"a": 3.889, "b": 12.977, "c": 10.01}, "sites": [["Sr", "4c", 0, 0.2518, 0.25], ["Lu", "4a", 0, 0, 0], ["Cu", "4c", 0, 0.5283, 0.25], ["S", "4c", 0, 0.9256, 0.25], ["S", "8f", 0, 0.3653, 0.5648]], "relaxed_in": "r²SCAN", "starting_structure": "a measured one from the Crystallography Open Database"}, "ground_state": {"method": "r²SCAN", "program": "our DFT code", "energy_above_hull_meV_per_atom": 0, "magnetic_order": "none"}, "notes_on_the_results": {"notes": ["Charges from +2 to 0 were calculated, in a supercell of 60 atoms whose images lie 10.0 Å apart. There, at one mean-value k-point, away from Γ, VASP relaxed seven defect structures with PBEsol, and then, with r²SCAN, the best at each charge that the defect held. A relaxation stops, often at its first step in the second functional, once it is predicted to gain under 4 meV more in the first or 8 meV in the second, and that gain is counted. One that runs out of steps may have up to 50 meV left. The size correction (after Kumagai and Oba) uses a static permittivity of 11.7 to 17.7 by axis. Of two sites it is on the one that is lowest at a charge of +2, by 0.53 eV in PBEsol. Its other charges were started only there, and on another site its levels may differ.", "VASP then ran DD-RSH-CAM on three of the defect's structures and on the perfect cell, with the atoms held. Those are the states that were stable in r²SCAN or might become so, and the hybrid hasn't tested any other charge. The valence-band top is the perfect cell's highest level, moved by r²SCAN's step from its k-point to the true top, and the gap of 2.8 eV is DD-RSH-CAM's by our DFT code. DD-RSH-CAM's share of exact exchange falls from 100% at short range to 16% at long range, which is the inverse of the crystal's electronic permittivity, and is half way between at 0.4 Å. In our tests DD-RSH-CAM gives Cu₂O its measured gap, but makes those of CuCl, CuBr and CuI 0.5 to 0.8 eV too wide.", "As the Fermi level rises through the gap, the defect's charge goes from +2 to +1, then 0. (+2/+1) lies 1.47 eV above the valence-band top and 1.32 eV below the conduction-band bottom. (+1/0) lies 1.88 eV above the valence-band top and 0.91 eV below the conduction-band bottom. No negative state was found to be stable in the gap.", "Counting from the valence-band top, the study from r²SCAN's energies, in HSE06's gap of 2.3 eV, has (+2/+1) at 1.10 eV; (+1/0) at 1.36 eV. That puts (+2/+1) 1.17 eV and (+1/0) 0.90 eV below HSE06's conduction-band bottom.", "At a charge of +2, its nearest Cu (at first 2.31 Å away) moves about 0.45 Å outwards, and its 2 nearest Lu (at first 2.69 Å away) move about 0.25 Å outwards. At a charge of +1, with one unpaired electron and 58% of the atoms' spin on one Cu and two Lu, its nearest Cu (at first 2.31 Å away) moves about 0.05 Å inwards, and its 2 nearest Lu (at first 2.69 Å away) move about 0.1 Å outwards. At a charge of 0, its nearest Cu (at first 2.31 Å away) moves about 0.5 Å inwards, and its 2 nearest Lu (at first 2.69 Å away) move by under 0.05 Å on average.", "No run was made at a negative charge, since the search stops where PBEsol shows no level of the defect's own for more electrons, so such a state isn't ruled out.", "The remaining notes are on the crystal's structure and ground state.", "An estimate puts this formula's other structure higher. It rests on a stored DFT result in our DFT code's r²SCAN+rVV10, shifted by a fit to the scale of our DFT code's r²SCAN. Only the shift depends on a structure that a learned potential relaxed."]}, "run_times": {"this_property": ["Our DFT code, r²SCAN DFPT permittivity and Born charges with their ground state (12 atoms, 81 k-points, further k-points of its own for the field's response): 80 s on 4 vCPUs (Intel Xeon 6975P-C).", "Our DFT code, RPA@r²SCAN dielectric matrix at one q-point with its ground state (12 atoms, 3 k-points, 1,054 empty bands, 150 eV screening cutoff): 25 s on 16 vCPUs (Intel Xeon).", "Our DFT code, DD-RSH-CAM single point (12 atoms, 48 k-points): 60 s on 16 vCPUs (AMD EPYC).", "Our DFT code, r²SCAN single point (12 atoms, 48 k-points): 11 s on 4 vCPUs (Intel Xeon).", "Our DFT code, HSE06 single point (12 atoms, 48 k-points): 44 s on 16 vCPUs (AMD EPYC).", "Our DFT code, r²SCAN single point with band energies (12 atoms, 96 k-points, bands at 4 k-points): 18 s on 4 vCPUs (Intel Xeon).", "Our DFT code, r²SCAN DFPT Γ-point phonons, permittivity and Born charges with their ground state (12 atoms, 81 k-points, further k-points of its own for the field's response): 51 s on 16 vCPUs (AMD EPYC).", "pydefect, finite-size charge corrections, 9 runs: 2 to 3 s each on 4 vCPUs, summing to 23 s.", "Its runs, timed or not, include those on the perfect crystal, and the semilocal search for the defect's structures."]}}